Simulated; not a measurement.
{"formula": "RbCd(CO3)F", "space_group": "P-6c2", "property": "piezoelectric response", "method": {"name": "r²SCAN, from the Berry phases and stresses of strained cells, the Born charges and the vibrations at Γ, at 0 K", "program": "dft", "known_error": "In our tests of r²SCAN on three crystals like wurtzite, d₃₃ was 2 to 20% from the measured one, and a soft crystal's coefficients, or those whose electrons' and atoms' parts largely cancel, can be much further off."}, "notes": ["The coefficients are the independent ones of one domain, in Voigt's notation, with x along a and y in the plane of a and b. e is for a held strain, and d for a free crystal. Both change sign in the inverted crystal.", "The remaining notes are on the crystal's structure and ground state.", "The gap in r²SCAN is typically 20 to 30% too narrow, by our tests."], "caution": "Some of these results are doubtful; see the notes after them.", "structure": {"cell": {"a": 5.215, "c": 9.093}, "sites": [["Rb", "2a", 0, 0, 0], ["Cd", "2d", "1/3", "2/3", 0.25], ["C", "2f", "2/3", "1/3", 0.25], ["O", "6k", 0.3952, 0.1231, 0.25], ["F", "2c", "1/3", "2/3", 0]], "relaxed_in": "r²SCAN", "starting_structure": "a measured one from the Crystallography Open Database"}, "values": {"largest_longitudinal_e_C_per_m2": 0.02, "largest_longitudinal_d_pC_per_N": 0.5, "largest_shear_d_pC_per_N": 1.0, "size_of_hydrostatic_d_pC_per_N": 0.0, "largest_longitudinal_g_mV_m_per_N": 7.9, "largest_thickness_coupling_k2_percent": 0.0, "largest_shear_thickness_coupling_k2_percent": 0.0, "largest_clamped_film_e31f_C_per_m2": 0.03, "largest_harvesting_figure_GPa": 0.01, "e_C_per_m2": {"e22": 0.02}, "d_pC_per_N": {"d22": 0.5}, "elastic_constants_GPa": {"C11": 73.9, "C12": 33.8, "C13": 31.8, "C33": 95.0, "C44": 14.8}}, "ground_state": {"method": "r²SCAN", "program": "dft", "energy_above_hull_meV_per_atom": 0, "magnetic_order": "none"}, "notes_on_the_results": {"notes": ["The longitudinal e is largest in size along the lattice's [1 −1 0], at +0.02 C/m². Of that, −0.25 comes from the electrons with the atoms held, and +0.27 from the atoms' shifts, to which the vibration at 225 cm⁻¹ (57% O, 28% Cd and 14% C, by kinetic energy) gives +0.32.", "A plate's most nearly longitudinal thickness vibration has a coupling k² of under 0.1%, however the plate is cut. A shear thickness vibration's k² is under 0.1% in any cut.", "In a film that its substrate holds in the plane, the transverse coefficient e₃₁,f, which is the charge on its faces for a stretch in the plane, is up to 0.03 C/m² in size, with the film's normal along the lattice's [1 −1 0]. The harvesting figure e₃₁,f²/ε is under 0.1 GPa.", "In size, the largest longitudinal d is 0.5 pC/N, along the lattice's [1 −1 0]. The largest voltage coefficient g of a plate with electrodes on its faces, which is d over the free crystal's permittivity, both along its normal, is 7.9 mV m/N, along the lattice's [1 −1 0]. The largest shear coefficient of any cut is 1.0 pC/N in size, with the field along a, and the shear in a plane that contains the field. The crystal isn't polar, so an equal pressure on all sides gives no polarisation.", "No total e here reaches 0.1 C/m², and two programs' values can differ by 0.02 C/m², so e and the figures that follow from it are rough."]}, "run_times": {"this_property": ["r²SCAN DFPT Γ-point phonons, permittivity and Born charges with their ground state (14 atoms, 75 k-points, further k-points of its own for the field's response): 35 s on 16 vCPUs (AMD EPYC).", "r²SCAN single point with Berry-phase polarisation, 5 runs (14 atoms, 75 k-points): 9 to 19 s each on 4 vCPUs (AMD EPYC), summing to 66 s.", "Together these used 14 vCPU-minutes."]}}